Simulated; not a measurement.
{"series": "Scattering at one chosen face of each conductor, with half of a further layer, on random sites", "what_changes": "the conductor, and with it the face", "about": "These values are gathered from the members' own records, and the series may have further members that aren't given here. A pair of members is compared in the methods that have both. The methods disagree on it if two put it in opposite orders, each by more than any stated margin, and it's otherwise too close to tell if one is within that margin. Signs are counted likewise. A percentage is null where the mean size is within the margin. Agreement between methods doesn't show that they're right.", "quantities": [{"quantity": "drift_lost", "methods_and_checks": ["Plane-wave PAW DFT in the DFT code gave the probabilities with which the face reflects each Bloch state at the Fermi level of a half-infinite crystal into each other one. Boltzmann's equation then gave what that costs a current along the face, with the crystal's own band velocities and one mean free path for all states. Nothing is fitted. Structures were relaxed in r²SCAN (with rVV10 under a sheet), in cells about 1 nm wide, but for steps and ordered layers. A learned potential first relaxed any defects and roughness, and annealed or melted any cover that was laid at random, which may have ordered. All methods share those structures. Faces and their endings were chosen by their geometry, and not by their energies. drift_lost is 0 for a face that keeps every electron's velocity along it, and 1 for a diffuse one, and it passes 1 where electrons are turned back. One minus it is the specularity that gives a thick film the same resistivity under Fuchs' boundary condition on this crystal's own Fermi surface. That isn't the one that the free-electron formula would fit, nor the share that keeps its wavevector. The added resistivity times the thickness is for one such face on a film that is much thicker than the mean free path, and doesn't depend on that path. Both are means over the current's directions in the face, unless one is named. A point defect's cross-section is the rise in drift_lost over the flat bare face's, times the area for each defect. The atoms are frozen. Left out are roughness on scales beyond the cell, any conduction by surface states or by a covering layer itself, collisions while an electron lingers at the face, and a thin film's own quantised bands. This method missed its lab check. The main method differed from 14 measured rises in resistivity of thin single-crystal films, of 6 elemental metals, by a factor of 1.8 on average (all too low), with a guessed roughness or cover and the other face diffuse. In the one magnet it was over fourfold too low. It differed from 12 measured effects of covering or roughening a face by a factor of 2.0 on average, and on differences between one metal's covers did hardly better than predicting none. Nearly all of those measurements are from one laboratory. No compound has a firm check. Earlier calculations of scattering at faces missed too. For adsorbates in eight small cells, a cutoff of 570 eV, a thicker slab and a denser self-consistent mesh each moved drift_lost by at most 1.5%, four times the summed k-points by at most 3% (but one bare face's by 7%), and a deeper and finer relaxation by at most 6%. Cells 1.5 times as wide moved it by at most 3% for four rough faces and by +13% for an oxidised one, and raised four lone adsorbates' cross-sections by 0 to 23%. A smearing of 0.2 eV can itself change a face's reflections. Quantum wave packets, in tight-binding models fitted to DFT, were run on wide unrelaxed films 4 to 10 nm thick, with a lifetime of 15 fs. Their rise over the bulk's resistivity was the following multiple of this model's for the same finite film: 1.07 to 1.4 for rough Cu(111) and Cu(100), 1.4 to 1.6 for rough Rh(111), 1.6 to 2.4 for rough Mo(100), 0.8 to 0.9 for flat Cu(111), 1.2 to 1.3 for flat Rh(111), and 1.6 to 1.9 for flat Mo(100). On flat Cu(100) they gave a rise of 2 to 4%, where this model gives under 0.5%."], "members": [{"member": "Cu(111)", "note": "A whole layer of the conductor is 2.06 Å thick.", "r²SCAN": 0.564, "PBEsol": 0.563, "LAK": 0.568}, {"member": "Al(111)", "note": "A whole layer of the conductor is 2.31 Å thick.", "r²SCAN": 0.928, "PBEsol": 0.911, "LAK": 0.937}, {"member": "Al3Hf(112)", "note": "A whole layer of the conductor is 2.35 Å thick. Its two samples' drift_lost differs by 0.08.", "r²SCAN": 0.873, "PBEsol": 0.864, "LAK": 0.884, "PBEsol+SOC": 0.87}, {"member": "Al3Li(111)", "note": "A whole layer of the conductor is 2.31 Å thick.", "r²SCAN": 0.895, "PBEsol": 0.911, "LAK": 0.894}, {"member": "Al3Lu(111)", "note": "A whole layer of the conductor is 2.4 Å thick.", "r²SCAN": 0.852, "PBEsol": 0.821, "LAK": 0.864}, {"member": "Al3Ti(112)", "note": "A whole layer of the conductor is 2.29 Å thick.", "r²SCAN": 0.889, "PBEsol": 0.895, "LAK": 0.887}, {"member": "Al3Y(0001)", "note": "A whole layer of the conductor is 2.29 Å thick.", "r²SCAN": 0.706, "PBEsol": 0.722, "LAK": 0.687}, {"member": "AuAl(010)", "note": "A whole layer of the conductor is 1.71 Å thick. Its own record has a doubt.", "r²SCAN": 0.713, "PBEsol": 0.719, "LAK": 0.728, "PBEsol+SOC": 0.703}, {"member": "AuAl2(110)", "note": "A whole layer of the conductor is 2.13 Å thick. In this cell the flat bare face is reconstructed, with its outermost atoms 0.11 Å rms off the crystal's period. It may differ in another cell or when warm.", "r²SCAN": 0.805, "PBEsol": 0.803, "LAK": 0.805, "PBEsol+SOC": 0.813}, {"member": "B2-RuSi(110)", "note": "A whole layer of the conductor is 2.06 Å thick. Its own record has a doubt.", "PBEsol": 0.578, "LAK": 0.581}, {"member": "Co(0001)"}, {"member": "CoAl(110)"}, {"member": "CoSi2(111), ending in Si that lies 0.77 Å above the next layer, of Co", "note": "A whole layer of the conductor is 3.07 Å thick. Its own record has a doubt.", "r²SCAN": 0.79, "PBEsol": 0.798, "LAK": 0.783}, {"member": "Cr3Si(100), ending in Cr and Si"}, {"member": "Cu2Al3(11-20)", "note": "A whole layer of the conductor is 2.05 Å thick. Its own record has a doubt.", "r²SCAN": 0.734, "PBEsol": 0.721, "LAK": 0.728}, {"member": "Cu3Al(100)", "note": "A whole layer of the conductor is 2.09 Å thick.", "r²SCAN": 0.694, "PBEsol": 0.687, "LAK": 0.685}, {"member": "CuAl(001), ending in Al that lies 0.22 Å above the next layer, of Al (cut 1)", "note": "A whole layer of the conductor is 5.62 Å thick. In this cell the flat bare face is reconstructed, with its outermost atoms 0.42 Å rms off the crystal's period. It may differ in another cell or when warm.", "r²SCAN": 0.873, "PBEsol": 0.863, "LAK": 0.871}, {"member": "CuAl2(110), ending in Al that lies 1.35 Å above the next layer, of Al (cut 1)", "note": "A whole layer of the conductor is 4.24 Å thick.", "r²SCAN": 0.907, "PBEsol": 0.901, "LAK": 0.903}, {"member": "Ir(111)", "note": "A whole layer of the conductor is 2.22 Å thick.", "r²SCAN": 0.857, "PBEsol": 0.857, "LAK": 0.865, "PBEsol+SOC": 0.852}, {"member": "IrAl(110)", "note": "A whole layer of the conductor is 2.12 Å thick. Its own record has a doubt."}, {"member": "L12-Al3Zr(111)", "note": "A whole layer of the conductor is 2.36 Å thick. Its own record has a doubt."}, {"member": "Mo(110)", "note": "A whole layer of the conductor is 2.23 Å thick.", "r²SCAN": 0.77, "PBEsol": 0.789, "LAK": 0.771}, {"member": "Mo3Si(100), ending in Mo and Si", "note": "A whole layer of the conductor is 2.44 Å thick.", "r²SCAN": 0.819, "PBEsol": 0.83, "LAK": 0.823}, {"member": "Ni2Al3(11-20)", "note": "A whole layer of the conductor is 2.0 Å thick. Its two samples' drift_lost differs by 0.09.", "r²SCAN": 0.858, "PBEsol": 0.857, "LAK": 0.857}, {"member": "NiAl(110)", "note": "A whole layer of the conductor is 2.02 Å thick. Its two samples' drift_lost differs by 0.08.", "r²SCAN": 0.76, "PBEsol": 0.731, "LAK": 0.773}, {"member": "NiSi(010)", "note": "A whole layer of the conductor is 1.67 Å thick.", "r²SCAN": 0.856, "PBEsol": 0.85, "LAK": 0.854}, {"member": "NiSi2(111), ending in Si that lies 0.78 Å above the next layer, of Ni", "note": "A whole layer of the conductor is 3.11 Å thick.", "r²SCAN": 0.712, "PBEsol": 0.72, "LAK": 0.731}, {"member": "OsAl(110)", "note": "A whole layer of the conductor is 2.12 Å thick. In this cell the flat bare face is reconstructed, with its outermost atoms 0.16 Å rms off the crystal's period. It may differ in another cell or when warm.", "r²SCAN": 0.756, "PBEsol": 0.777, "LAK": 0.75, "PBEsol+SOC": 0.728}, {"member": "Pd2Si(0001), ending in Pd and Si that lies 1.75 Å above the next layer, of Pd and Si (cut 1)", "note": "A whole layer of the conductor is 3.5 Å thick. Its two samples' drift_lost differs by 0.12.", "r²SCAN": 0.713, "PBEsol": 0.715}, {"member": "PdSi(010)", "note": "A whole layer of the conductor is 1.72 Å thick.", "r²SCAN": 0.902, "PBEsol": 0.912, "LAK": 0.904}, {"member": "Pt2Al3(01-12)", "note": "A whole layer of the conductor is 2.12 Å thick.", "r²SCAN": 0.832, "PBEsol": 0.832, "LAK": 0.835, "PBEsol+SOC": 0.826}, {"member": "Pt2Si(112)", "note": "A whole layer of the conductor is 2.04 Å thick.", "r²SCAN": 0.888, "PBEsol": 0.884, "LAK": 0.892, "PBEsol+SOC": 0.895}, {"member": "PtAl2(110)", "note": "A whole layer of the conductor is 2.09 Å thick. Its two samples' drift_lost differs by 0.08.", "r²SCAN": 0.739, "PBEsol": 0.732, "LAK": 0.737, "PBEsol+SOC": 0.748}, {"member": "PtSi(010)", "note": "A whole layer of the conductor is 1.81 Å thick.", "r²SCAN": 0.86, "PBEsol": 0.832, "LAK": 0.856, "PBEsol+SOC": 0.838}, {"member": "Rh(111)", "note": "A whole layer of the conductor is 2.19 Å thick.", "r²SCAN": 0.89, "PBEsol": 0.886, "LAK": 0.916}, {"member": "Rh2Si(010)", "note": "A whole layer of the conductor is 1.96 Å thick. Its own record has a doubt."}, {"member": "RhAl(110)", "note": "A whole layer of the conductor is 2.11 Å thick. Its two samples' drift_lost differs by 0.07. Its own record has a doubt."}, {"member": "RhSi(010)", "note": "A whole layer of the conductor is 1.54 Å thick.", "r²SCAN": 0.821, "PBEsol": 0.831, "LAK": 0.797}, {"member": "Ru(0001)", "note": "A whole layer of the conductor is 2.13 Å thick.", "r²SCAN": 0.782, "PBEsol": 0.788, "LAK": 0.771}, {"member": "Ru2Al3(110)", "note": "A whole layer of the conductor is 2.18 Å thick. Its two samples' drift_lost differs by 0.11.", "r²SCAN": 0.811, "PBEsol": 0.817, "LAK": 0.824}, {"member": "RuAl(110)", "note": "A whole layer of the conductor is 2.11 Å thick. Its own record has a doubt.", "r²SCAN": 0.77, "PBEsol": 0.783, "LAK": 0.772}, {"member": "ScAl(110)", "note": "A whole layer of the conductor is 2.38 Å thick. In this cell the flat bare face is reconstructed, with its outermost atoms 0.30 Å rms off the crystal's period. It may differ in another cell or when warm. Its two samples' drift_lost differs by 0.22.", "r²SCAN": 0.546, "PBEsol": 0.566, "LAK": 0.539}, {"member": "TiAl(111)", "note": "A whole layer of the conductor is 2.31 Å thick. Its own record has a doubt.", "r²SCAN": 0.873, "PBEsol": 0.884, "LAK": 0.87}, {"member": "TiSi2(001)", "note": "A whole layer of the conductor is 2.13 Å thick. In this cell the flat bare face is reconstructed, with its outermost atoms 0.16 Å rms off the crystal's period. It may differ in another cell or when warm.", "r²SCAN": 0.774, "PBEsol": 0.776, "LAK": 0.777}, {"member": "V3Si(100), ending in Si and V"}, {"member": "VSi2(0001)"}, {"member": "W(110)", "note": "A whole layer of the conductor is 2.24 Å thick.", "r²SCAN": 0.686, "PBEsol": 0.725, "LAK": 0.651, "PBEsol+SOC": 0.712}, {"member": "Zr3Al(111)"}]}, {"quantity": "one face's added resistivity times the film's thickness, in µΩ cm nm", "methods_and_checks": ["Plane-wave PAW DFT in the DFT code gave the probabilities with which the face reflects each Bloch state at the Fermi level of a half-infinite crystal into each other one. Boltzmann's equation then gave what that costs a current along the face, with the crystal's own band velocities and one mean free path for all states. Nothing is fitted. Structures were relaxed in r²SCAN (with rVV10 under a sheet), in cells about 1 nm wide, but for steps and ordered layers. A learned potential first relaxed any defects and roughness, and annealed or melted any cover that was laid at random, which may have ordered. All methods share those structures. Faces and their endings were chosen by their geometry, and not by their energies. drift_lost is 0 for a face that keeps every electron's velocity along it, and 1 for a diffuse one, and it passes 1 where electrons are turned back. One minus it is the specularity that gives a thick film the same resistivity under Fuchs' boundary condition on this crystal's own Fermi surface. That isn't the one that the free-electron formula would fit, nor the share that keeps its wavevector. The added resistivity times the thickness is for one such face on a film that is much thicker than the mean free path, and doesn't depend on that path. Both are means over the current's directions in the face, unless one is named. A point defect's cross-section is the rise in drift_lost over the flat bare face's, times the area for each defect. The atoms are frozen. Left out are roughness on scales beyond the cell, any conduction by surface states or by a covering layer itself, collisions while an electron lingers at the face, and a thin film's own quantised bands. This method missed its lab check. The main method differed from 14 measured rises in resistivity of thin single-crystal films, of 6 elemental metals, by a factor of 1.8 on average (all too low), with a guessed roughness or cover and the other face diffuse. In the one magnet it was over fourfold too low. It differed from 12 measured effects of covering or roughening a face by a factor of 2.0 on average, and on differences between one metal's covers did hardly better than predicting none. Nearly all of those measurements are from one laboratory. No compound has a firm check. Earlier calculations of scattering at faces missed too. For adsorbates in eight small cells, a cutoff of 570 eV, a thicker slab and a denser self-consistent mesh each moved drift_lost by at most 1.5%, four times the summed k-points by at most 3% (but one bare face's by 7%), and a deeper and finer relaxation by at most 6%. Cells 1.5 times as wide moved it by at most 3% for four rough faces and by +13% for an oxidised one, and raised four lone adsorbates' cross-sections by 0 to 23%. A smearing of 0.2 eV can itself change a face's reflections. Quantum wave packets, in tight-binding models fitted to DFT, were run on wide unrelaxed films 4 to 10 nm thick, with a lifetime of 15 fs. Their rise over the bulk's resistivity was the following multiple of this model's for the same finite film: 1.07 to 1.4 for rough Cu(111) and Cu(100), 1.4 to 1.6 for rough Rh(111), 1.6 to 2.4 for rough Mo(100), 0.8 to 0.9 for flat Cu(111), 1.2 to 1.3 for flat Rh(111), and 1.6 to 1.9 for flat Mo(100). On flat Cu(100) they gave a rise of 2 to 4%, where this model gives under 0.5%."], "members": [{"member": "Cu(111)", "note": "A whole layer of the conductor is 2.06 Å thick.", "r²SCAN": 6.57, "PBEsol": 6.51, "LAK": 6.67}, {"member": "Al(111)", "note": "A whole layer of the conductor is 2.31 Å thick.", "r²SCAN": 8.79, "PBEsol": 8.13, "LAK": 9.06}, {"member": "Al3Hf(112)", "note": "A whole layer of the conductor is 2.35 Å thick. Its two samples' drift_lost differs by 0.08.", "r²SCAN": 23.14, "PBEsol": 22.83, "LAK": 23.38, "PBEsol+SOC": 23.25}, {"member": "Al3Li(111)", "note": "A whole layer of the conductor is 2.31 Å thick.", "r²SCAN": 12.96, "PBEsol": 12.88, "LAK": 13.19}, {"member": "Al3Lu(111)", "note": "A whole layer of the conductor is 2.4 Å thick.", "r²SCAN": 18.7, "PBEsol": 17.39, "LAK": 19.1}, {"member": "Al3Ti(112)", "note": "A whole layer of the conductor is 2.29 Å thick.", "r²SCAN": 22.46, "PBEsol": 22.57, "LAK": 22.42}, {"member": "Al3Y(0001)", "note": "A whole layer of the conductor is 2.29 Å thick.", "r²SCAN": 42.32, "PBEsol": 43.99, "LAK": 39.39}, {"member": "AuAl(010)", "note": "A whole layer of the conductor is 1.71 Å thick. Its own record has a doubt.", "r²SCAN": 14.6, "PBEsol": 14.44, "LAK": 14.85, "PBEsol+SOC": 14.74}, {"member": "AuAl2(110)", "note": "A whole layer of the conductor is 2.13 Å thick. In this cell the flat bare face is reconstructed, with its outermost atoms 0.11 Å rms off the crystal's period. It may differ in another cell or when warm.", "r²SCAN": 14.29, "PBEsol": 14.11, "LAK": 14.3, "PBEsol+SOC": 16.21}, {"member": "B2-RuSi(110)", "note": "A whole layer of the conductor is 2.06 Å thick. Its own record has a doubt.", "r²SCAN": 18.67, "PBEsol": 17.94, "LAK": 18.77}, {"member": "Co(0001)"}, {"member": "CoAl(110)"}, {"member": "CoSi2(111), ending in Si that lies 0.77 Å above the next layer, of Co", "note": "A whole layer of the conductor is 3.07 Å thick. Its own record has a doubt.", "r²SCAN": 14.91, "PBEsol": 14.84, "LAK": 14.91}, {"member": "Cr3Si(100), ending in Cr and Si"}, {"member": "Cu2Al3(11-20)", "note": "A whole layer of the conductor is 2.05 Å thick. Its own record has a doubt.", "r²SCAN": 20.86, "PBEsol": 19.41, "LAK": 20.72}, {"member": "Cu3Al(100)", "note": "A whole layer of the conductor is 2.09 Å thick.", "r²SCAN": 11.61, "LAK": 12.09}, {"member": "CuAl(001), ending in Al that lies 0.22 Å above the next layer, of Al (cut 1)", "note": "A whole layer of the conductor is 5.62 Å thick. In this cell the flat bare face is reconstructed, with its outermost atoms 0.42 Å rms off the crystal's period. It may differ in another cell or when warm.", "r²SCAN": 20.46, "PBEsol": 20.02, "LAK": 20.48}, {"member": "CuAl2(110), ending in Al that lies 1.35 Å above the next layer, of Al (cut 1)", "note": "A whole layer of the conductor is 4.24 Å thick.", "r²SCAN": 11.88, "PBEsol": 11.24, "LAK": 12.13}, {"member": "Ir(111)", "note": "A whole layer of the conductor is 2.22 Å thick.", "r²SCAN": 5.02, "PBEsol": 5.03, "LAK": 5.12, "PBEsol+SOC": 5.31}, {"member": "IrAl(110)", "note": "A whole layer of the conductor is 2.12 Å thick. Its own record has a doubt."}, {"member": "L12-Al3Zr(111)", "note": "A whole layer of the conductor is 2.36 Å thick. Its own record has a doubt."}, {"member": "Mo(110)", "note": "A whole layer of the conductor is 2.23 Å thick.", "r²SCAN": 8.12, "PBEsol": 8.09, "LAK": 8.39}, {"member": "Mo3Si(100), ending in Mo and Si", "note": "A whole layer of the conductor is 2.44 Å thick.", "PBEsol": 16.47, "LAK": 16.57}, {"member": "Ni2Al3(11-20)", "note": "A whole layer of the conductor is 2.0 Å thick. Its two samples' drift_lost differs by 0.09.", "r²SCAN": 26.09, "PBEsol": 23.82, "LAK": 27.07}, {"member": "NiAl(110)", "note": "A whole layer of the conductor is 2.02 Å thick. Its two samples' drift_lost differs by 0.08.", "r²SCAN": 10.53, "PBEsol": 10.06, "LAK": 10.75}, {"member": "NiSi(010)", "note": "A whole layer of the conductor is 1.67 Å thick.", "r²SCAN": 18.57, "PBEsol": 18.48, "LAK": 18.57}, {"member": "NiSi2(111), ending in Si that lies 0.78 Å above the next layer, of Ni", "note": "A whole layer of the conductor is 3.11 Å thick.", "r²SCAN": 21.59, "PBEsol": 20.39, "LAK": 22.9}, {"member": "OsAl(110)", "note": "A whole layer of the conductor is 2.12 Å thick. In this cell the flat bare face is reconstructed, with its outermost atoms 0.16 Å rms off the crystal's period. It may differ in another cell or when warm.", "r²SCAN": 8.28, "PBEsol": 8.43, "LAK": 8.31, "PBEsol+SOC": 8.46}, {"member": "Pd2Si(0001), ending in Pd and Si that lies 1.75 Å above the next layer, of Pd and Si (cut 1)", "note": "A whole layer of the conductor is 3.5 Å thick. Its two samples' drift_lost differs by 0.12.", "r²SCAN": 35.56, "PBEsol": 37.05, "LAK": 34.08}, {"member": "PdSi(010)", "note": "A whole layer of the conductor is 1.72 Å thick.", "r²SCAN": 20.73, "PBEsol": 21.34, "LAK": 20.48}, {"member": "Pt2Al3(01-12)", "note": "A whole layer of the conductor is 2.12 Å thick.", "r²SCAN": 24.04, "PBEsol": 23.78, "LAK": 24.32, "PBEsol+SOC": 24.67}, {"member": "Pt2Si(112)", "note": "A whole layer of the conductor is 2.04 Å thick.", "r²SCAN": 26.62, "PBEsol": 26.68, "LAK": 26.72, "PBEsol+SOC": 27.87}, {"member": "PtAl2(110)", "note": "A whole layer of the conductor is 2.09 Å thick. Its two samples' drift_lost differs by 0.08.", "r²SCAN": 10.75, "PBEsol": 10.61, "LAK": 10.73, "PBEsol+SOC": 11.56}, {"member": "PtSi(010)", "note": "A whole layer of the conductor is 1.81 Å thick.", "r²SCAN": 25.04, "PBEsol": 24.91, "LAK": 24.53, "PBEsol+SOC": 23.26}, {"member": "Rh(111)", "note": "A whole layer of the conductor is 2.19 Å thick.", "r²SCAN": 4.62, "PBEsol": 4.62, "LAK": 4.74}, {"member": "Rh2Si(010)", "note": "A whole layer of the conductor is 1.96 Å thick. Its own record has a doubt."}, {"member": "RhAl(110)", "note": "A whole layer of the conductor is 2.11 Å thick. Its two samples' drift_lost differs by 0.07. Its own record has a doubt."}, {"member": "RhSi(010)", "note": "A whole layer of the conductor is 1.54 Å thick.", "r²SCAN": 163.59, "PBEsol": 159.3, "LAK": 161.53}, {"member": "Ru(0001)", "note": "A whole layer of the conductor is 2.13 Å thick.", "r²SCAN": 5.6, "PBEsol": 5.66, "LAK": 5.53}, {"member": "Ru2Al3(110)", "note": "A whole layer of the conductor is 2.18 Å thick. Its two samples' drift_lost differs by 0.11.", "r²SCAN": 41.32, "PBEsol": 40.47, "LAK": 42.27}, {"member": "RuAl(110)", "note": "A whole layer of the conductor is 2.11 Å thick. Its own record has a doubt.", "r²SCAN": 8.4, "PBEsol": 8.51, "LAK": 8.46}, {"member": "ScAl(110)", "note": "A whole layer of the conductor is 2.38 Å thick. In this cell the flat bare face is reconstructed, with its outermost atoms 0.30 Å rms off the crystal's period. It may differ in another cell or when warm. Its two samples' drift_lost differs by 0.22.", "r²SCAN": 20.6, "PBEsol": 21.5, "LAK": 20.73}, {"member": "TiAl(111)", "note": "A whole layer of the conductor is 2.31 Å thick. Its own record has a doubt.", "r²SCAN": 15.93, "PBEsol": 15.7, "LAK": 15.86}, {"member": "TiSi2(001)", "note": "A whole layer of the conductor is 2.13 Å thick. In this cell the flat bare face is reconstructed, with its outermost atoms 0.16 Å rms off the crystal's period. It may differ in another cell or when warm.", "r²SCAN": 12.72, "PBEsol": 12.79, "LAK": 12.72}, {"member": "V3Si(100), ending in Si and V"}, {"member": "VSi2(0001)"}, {"member": "W(110)", "note": "A whole layer of the conductor is 2.24 Å thick.", "r²SCAN": 9.98, "PBEsol": 9.73, "LAK": 10.63, "PBEsol+SOC": 11.22}, {"member": "Zr3Al(111)"}]}]}